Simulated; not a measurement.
{"formula": "YScS2", "space_group": "R-3m", "property": "relaxed structure and formation energy", "method": {"name": "r²SCAN", "program": "dft", "known_error": "On compounds other than oxides and halides in our tests, it missed measured formation enthalpies by 0.06 eV per atom and volumes by 1.6% on average. Its competing phases and elements may have used any of our builds. Put on one zero, their energies agreed within 0.13 meV per atom in nine of ten, but about one magnetic run in fifty ended in another state."}, "notes": ["A learned potential took the relaxation's first steps, and DFT finished it. No distortion of lower symmetry was looked for, except any that an order of spins or orbitals brings, so the crystal may be unstable against one.", "The hull is built from a list of measured and predicted phases of these elements, in the same method. Most of those were relaxed by a learned potential and then loosely by DFT, which in a few left the potential's cell as it was.", "In our tests the cohesive energies of 22 transition metals missed by 0.4 eV per atom on average, and a compound carries its elements' errors in proportion.", "The states at the Fermi level are averaged over about 0.1 eV.", "The formation energy is relative to hcp Y (ferromagnetic in r²SCAN, unlike the real metal; the moments lower that metal by about 40 meV per Y atom), hcp Sc (ferromagnetic in r²SCAN, unlike the real metal; the moments lower that metal by about 40 meV per Sc atom) and orthorhombic S₈.", "Our list of phases has no other structure of this formula, so none was compared.", "The relaxed crystal is itself among the listed phases, one from the Materials Project."], "structure": {"cell": {"a": 3.796, "c": 18.624}, "sites": [["Y", "3a", 0, 0, 0], ["Sc", "3b", 0, 0, 0.5], ["S", "6c", 0, 0, 0.2446]], "relaxed_in": "r²SCAN", "before_relaxation": {"source": "a calculated one from the Materials Project", "space_group": "R-3m", "cell": {"a": 3.801, "c": 18.627}, "sites": [["Y", "3a", 0, 0, 0], ["Sc", "3b", 0, 0, 0.5], ["S", "6c", 0, 0, 0.2449]]}}, "values": {"formation_energy_eV_per_atom": -2.173, "energy_above_hull_meV_per_atom": 21, "cohesive_energy_eV_per_atom": 5.69, "band_gap_eV": 0.0, "states_at_fermi_level_per_eV_per_atom": 0.49, "unenhanced_sommerfeld_coefficient_mJ_per_K2_per_mol_of_atoms": 1.15, "density_g_per_cm3": 4.24, "volume_Å3_per_atom": 19.37, "magnetic_order": "none", "dimensions_of_bonding": 3, "is_polar": false, "nearest_neighbours_Å": {"Sc–S": 2.63, "Y–S": 2.75}, "neighbours": {"Y": "6 S at 2.75 Å [YS₆ octahedron]", "Sc": "6 S at 2.63 Å [ScS₆ octahedron]", "S": "3 Sc at 2.63 Å and 3 Y at 2.75 Å"}, "shortest_distances_of_other_pairs_Å": {"Y–Y": 3.8, "Sc–Sc": 3.8, "Y–Sc": 3.8}, "lowest_mixture_of_other_formulas": [{"formula": "ScS", "space_group": "P6_3/mmc", "share_of_atoms": 0.5, "formation_energy_eV_per_atom": -2.123, "structure_is_by_analogy": true}, {"formula": "YS", "space_group": "Fm-3m", "share_of_atoms": 0.5, "formation_energy_eV_per_atom": -2.264, "structure_is_from": "the Materials Project"}], "energy_above_that_mixture_meV_per_atom": 21}, "notes_on_the_results": {"notes": ["Through its 6 S, Y shares edges with 6 Y and 6 Sc, and corners with 6 Sc. Through its 6 S, Sc shares edges with 6 Y and 6 Sc, and corners with 6 Y.", "No lower state came from starting with parallel or opposed spins."]}, "run_times": {"relaxation_and_ground_state": ["r²SCAN single point, 8 runs: from 3 s (4 atoms, 500 k-points, spin-polarised, light settings) to 10 s (8 atoms, 256 k-points, spin-polarised, light settings) on 4 vCPUs, summing to 41 s.", "r²SCAN single point (8 atoms, 250 k-points, spin-polarised, light settings): 11 s on 16 vCPUs (AMD EPYC).", "r²SCAN relaxation, 2 runs (4 atoms): 6 s (500 k-points, 4 steps) and 35 s (2,916 k-points, 5 steps) on 4 vCPUs (Intel Xeon Platinum 8488C).", "r²SCAN single point with band energies (4 atoms, 784 k-points, bands at 300 k-points): 7 s on 4 vCPUs (Intel Xeon 6975P-C).", "Together these used 8.9 vCPU-minutes."]}}